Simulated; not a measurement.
{"material": "amorphous SiO₂/largely crystalline HfO₂ with an oxide layer of 75% Ga and 25% Ge", "family": "dipole layers between amorphous silica and largely crystalline hafnia", "design": {"dopant": "Ge", "codopant": "Ga", "share": 75}, "added_cations_1e14_per_cm2": {"Ga": 5.44, "Ge": 1.81}, "method": "Learned potentials made this structure. NEP89 quenched the two films, and PET-MAD relaxed them, and then, with every mass set to 25 u, melted the middle of the stack at 5000 K, held it at 3200 K for 4.5 ps, cooled it to 1400 K in 9 ps and then to 100 K, and relaxed it. r²SCAN at 500 eV (PAW, Γ point, dipole correction) then relaxed it for up to 12 steps, towards 0.12 eV/Å. Atoms tagged 0 stayed where the potentials put them, and those tagged 2 moved as one body. The undoped stacks' and crystalline oxides' values were calculated beforehand in the DFT code, with the same PAW files. A threshold shift is the vacuum step of a blank, which is the same stack with a layer of HfO₂, less this stack's.", "check_against_measurements": "This method missed its check: for six elements, differences between mean shifts were 0.32 V off, where 0.25 was allowed and predicting no change gives 0.44. That supports a large change's direction, and not its size. The other quantities are unchecked. No measured shift was compared for Ga. No measured shift was compared for Ge.", "limits": "There is no silicon channel, gate metal or fixed charge, and the layer was put at the interface by hand. The potentials have no explicit long-range electrostatics. PET-MAD's energies favour large dipoles more than r²SCAN's do, so it probably exaggerates differences between layers. The slab's free faces can set its gap. The melt's height is fixed by an assumed volume for each oxide, which the added thickness mostly repeats.", "note": "This is one small glass. Its step scatters from glass to glass by 0.6 to 1.2 V, depending on the layer, so only the mean of many is a prediction. A state's shares are as the DFT code divides it among the atoms, and another division would give other shares.", "zero_of_the_shifts": "The blank only adds HfO₂ to HfO₂, which should shift nothing, yet its vacuum step lies 0.26 ± 0.05 V from that of the stack with no layer, for an unknown cause. So the zero of these shifts is unsure by about that much, and those from the blank were mostly more negative than the measured ones.", "threshold_shift_of_all_cells_V": {"mean": 0.175, "standard_error": 0.072, "cells": 128, "mean_from_the_stack_with_no_layer": 0.44}, "r2SCAN": {"vacuum_step_hafnia_less_silica_eV": -1.901, "slab_gap_eV": 4.23, "highest_filled_state_shares": {"Si": 0.02, "O": 0.95, "Hf": 0.0, "Ge": 0.01, "Ga": 0.02}, "lowest_empty_state_shares": {"Si": 0.01, "O": 0.43, "Hf": 0.54, "Ge": 0.01, "Ga": 0.02}, "threshold_shift_V": 0.653, "largest_force_left_eV_per_angstrom": 0.093, "dopants": {"Ga": {"effective_coordination_number": 3.66, "oxygen_bond_angstrom": 1.825, "share_of_its_oxygens_on_Si": 0.68, "share_of_its_oxygens_on_Hf": 0.26}, "Ge": {"effective_coordination_number": 3.97, "oxygen_bond_angstrom": 1.756, "share_of_its_oxygens_on_Si": 0.62, "share_of_its_oxygens_on_Hf": 0.0}}, "Si_O_Si_bridges": 38, "oxygens_on_one_Si": 21, "O_O_bonds": 0}, "structure_from_the_learned_potentials": {"cell_angstrom": [10.5, 10.5, 29.0], "elements": "Si O O O O O O Si O Si O O Si O Si Si O O O O O O O Si O Si Si Si O Si O O Si O Si O O O Si Si O O O O O O Si Si O O O O O O Si Si O O O O O Si Si O O O O Si O Si O Si Hf O O Hf O O Hf Hf Hf O O Hf O O Hf O O O O O O Hf Hf O O Hf O O O O O O O O Hf O O Hf O O Hf Hf O O Hf O O O O O O Hf O Hf O O O Hf O O O Hf Hf Hf Hf O O O O O Hf Hf Ge O O Ga O Ga O O O Ga Ga Ga O O O O Ga O O O Ge", "tags": "111010101010111010011001010101100011111010010110000111001101001101000001211112221112221121212212111211121112221221221211222121111212212121212222111111111111111111111", "positions_angstrom": [[8.22, 4.857, 11.931], [5.026, 7.787, 13.298], [0.54, 5.804, 14.043], [4.388, 4.452, 6.281], [3.411, 9.678, 14.328], [7.135, 4.186, 6.214], [9.778, 4.863, 11.315], [8.097, 5.47, 6.589], [8.234, 3.848, 13.171], [2.338, 1.19, 6.025], [6.565, 1.109, 10.033], [5.652, 2.505, 7.658], [5.933, 7.62, 9.794], [7.342, 6.838, 9.714], [0.648, 7.341, 13.6], [0.326, 8.301, 8.65], [8.45, 9.885, 11.344], [5.387, 7.601, 8.258], [7.51, 8.94, 7.192], [3.603, 9.289, 11.669], [2.389, 1.218, 12.629], [2.685, 3.723, 7.993], [7.8, 0.941, 7.782], [0.922, 2.364, 16.471], [9.202, 10.196, 5.636], [6.918, 10.342, 11.028], [0.176, 9.542, 5.968], [4.489, 3.77, 13.536], [9.549, 5.746, 5.888], [2.905, 2.386, 11.652], [2.207, 7.656, 13.171], [5.148, 8.707, 5.996], [6.307, 1.23, 8.43], [0.181, 9.492, 7.582], [5.684, 6.5, 12.438], [7.322, 6.216, 12.411], [9.723, 8.27, 9.809], [9.842, 7.77, 19.391], [7.328, 5.283, 9.275], [5.132, 10.328, 6.253], [10.119, 7.808, 12.4], [1.743, 5.409, 6.053], [5.978, 4.854, 8.495], [4.329, 2.949, 12.127], [0.517, 6.892, 7.86], [3.081, 1.825, 10.067], [3.574, 8.546, 13.095], [0.481, 6.482, 6.286], [0.49, 7.967, 5.5], [2.345, 2.781, 5.568], [3.814, 0.568, 5.708], [6.16, 9.106, 10.34], [1.825, 8.535, 9.277], [5.041, 5.232, 13.137], [2.765, 4.144, 6.423], [6.256, 7.944, 6.928], [7.424, 4.346, 10.584], [8.083, 1.531, 14.418], [8.501, 5.274, 8.164], [6.339, 0.194, 12.514], [6.557, 0.323, 5.59], [7.849, 10.387, 6.521], [9.794, 9.576, 15.005], [9.925, 2.09, 11.83], [1.267, 0.123, 5.396], [0.749, 2.773, 9.376], [5.297, 0.058, 7.878], [2.272, 2.344, 8.738], [1.971, 1.234, 7.609], [5.749, 4.013, 7.104], [7.004, 6.656, 6.309], [9.804, 8.982, 11.277], [9.946, 2.25, 23.169], [1.969, 1.118, 15.996], [7.046, 4.018, 19.833], [0.429, 5.784, 19.409], [4.634, 9.799, 17.62], [3.548, 3.999, 23.596], [2.106, 7.498, 22.074], [4.697, 5.747, 23.162], [3.046, 4.015, 18.252], [9.467, 9.975, 16.538], [4.281, 2.314, 17.93], [9.944, 5.749, 23.178], [5.946, 5.748, 21.577], [5.988, 0.497, 23.543], [0.361, 2.235, 19.517], [1.785, 4.028, 19.892], [8.797, 7.5, 23.604], [9.499, 5.82, 17.906], [8.8, 0.506, 23.604], [4.644, 7.63, 19.381], [8.798, 3.998, 23.599], [4.695, 9.245, 23.168], [0.743, 9.226, 19.53], [0.696, 9.243, 21.592], [9.852, 0.388, 19.346], [8.258, 4.119, 17.961], [2.044, 9.258, 18.008], [0.739, 4.001, 23.542], [7.114, 7.484, 19.955], [1.653, 3.871, 16.521], [9.785, 3.9, 19.474], [3.224, 9.246, 21.78], [7.351, 9.211, 17.967], [1.805, 5.895, 18.015], [3.18, 7.402, 17.967], [8.475, 2.251, 21.78], [0.74, 0.499, 23.542], [7.361, 7.5, 22.071], [8.026, 4.049, 16.07], [3.548, 7.497, 23.595], [9.947, 9.249, 23.179], [5.604, 5.682, 19.472], [8.474, 9.252, 21.793], [3.22, 5.748, 21.779], [8.416, 0.522, 17.958], [0.703, 2.248, 21.587], [4.519, 3.954, 19.804], [4.566, 0.516, 19.783], [0.694, 5.752, 21.591], [3.227, 2.246, 21.786], [5.989, 4.004, 23.543], [5.749, 2.285, 19.445], [3.549, 0.496, 23.599], [5.794, 9.373, 19.409], [1.868, 0.499, 19.971], [0.139, 0.242, 14.169], [1.828, 3.623, 11.673], [7.362, 0.501, 22.076], [1.827, 7.5, 19.978], [8.473, 5.751, 21.789], [5.988, 7.494, 23.538], [8.205, 7.378, 18.305], [7.359, 4.001, 22.071], [3.182, 0.581, 18.286], [4.695, 2.248, 23.175], [7.135, 0.479, 19.868], [5.949, 2.254, 21.592], [6.974, 5.807, 17.974], [0.738, 7.5, 23.552], [5.949, 9.244, 21.585], [2.11, 3.997, 22.07], [2.112, 0.497, 22.072], [0.228, 3.371, 10.966], [8.409, 9.344, 14.174], [0.555, 9.998, 11.372], [2.126, 9.469, 10.73], [3.879, 7.677, 16.176], [7.291, 3.315, 14.644], [0.314, 2.823, 14.853], [5.108, 6.778, 10.925], [9.97, 2.172, 17.354], [9.755, 1.926, 13.598], [1.435, 4.409, 14.705], [2.052, 0.536, 14.252], [5.545, 3.012, 14.479], [6.07, 10.262, 15.371], [7.269, 2.185, 17.985], [4.268, 5.568, 17.916], [4.654, 9.245, 15.803], [3.078, 3.892, 14.262], [1.762, 2.153, 18.105], [0.233, 8.256, 14.91], [7.132, 0.045, 14.058]]}, "structure_after_r2SCAN": {"cell_angstrom": [10.5, 10.5, 29.0], "elements": "Si O O O O O O Si O Si O O Si O Si Si O O O O O O O Si O Si Si Si O Si O O Si O Si O O O Si Si O O O O O O Si Si O O O O O O Si Si O O O O O Si Si O O O O Si O Si O Si Hf O O Hf O O Hf Hf Hf O O Hf O O Hf O O O O O O Hf Hf O O Hf O O O O O O O O Hf O O Hf O O Hf Hf O O Hf O O O O O O Hf O Hf O O O Hf O O O Hf Hf Hf Hf O O O O O Hf Hf Ge O O Ga O Ga O O O Ga Ga Ga O O O O Ga O O O Ge", "tags": "111010101010111010011001010101100011111010010110000111001101001101000001211112221112221121212212111211121112221221221211222121111212212121212222111111111111111111111", "positions_angstrom": [[8.302, 4.996, 11.87], [5.115, 7.969, 13.212], [0.685, 5.99, 13.853], [4.388, 4.452, 6.281], [3.541, 9.932, 14.189], [7.135, 4.186, 6.214], [9.834, 4.983, 11.2], [8.097, 5.47, 6.589], [8.379, 3.998, 13.116], [2.338, 1.19, 6.025], [6.564, 1.163, 10.029], [5.652, 2.505, 7.658], [5.976, 7.668, 9.77], [7.366, 6.864, 9.666], [0.764, 7.547, 13.514], [0.326, 8.301, 8.65], [8.523, 10.037, 11.316], [5.387, 7.601, 8.258], [7.51, 8.94, 7.192], [3.707, 9.484, 11.538], [2.448, 1.415, 12.587], [2.685, 3.723, 7.993], [7.8, 0.941, 7.782], [1.01, 2.639, 16.315], [9.202, 10.196, 5.636], [6.971, 10.409, 11.005], [0.176, 9.542, 5.968], [4.6, 3.894, 13.429], [9.549, 5.746, 5.888], [2.972, 2.543, 11.58], [2.301, 7.915, 13.061], [5.148, 8.707, 5.996], [6.307, 1.23, 8.43], [0.181, 9.492, 7.582], [5.768, 6.642, 12.411], [7.407, 6.356, 12.36], [9.722, 8.337, 9.804], [9.842, 8.143, 19.217], [7.325, 5.302, 9.262], [5.132, 10.328, 6.253], [10.193, 8.006, 12.369], [1.743, 5.409, 6.053], [5.978, 4.854, 8.495], [4.408, 3.137, 11.991], [0.517, 6.892, 7.86], [3.117, 1.873, 10.046], [3.689, 8.772, 12.979], [0.481, 6.482, 6.286], [0.49, 7.967, 5.5], [2.345, 2.781, 5.568], [3.814, 0.568, 5.708], [6.264, 9.141, 10.322], [1.829, 8.505, 9.284], [5.15, 5.384, 13.152], [2.765, 4.144, 6.423], [6.256, 7.944, 6.928], [7.441, 4.415, 10.6], [8.194, 1.689, 14.374], [8.501, 5.274, 8.164], [6.41, 0.261, 12.498], [6.557, 0.323, 5.59], [7.849, 10.387, 6.521], [9.922, 9.717, 15.002], [9.987, 2.197, 11.76], [1.267, 0.123, 5.396], [0.752, 2.778, 9.342], [5.297, 0.058, 7.878], [2.272, 2.344, 8.738], [1.971, 1.234, 7.609], [5.749, 4.013, 7.104], [7.004, 6.656, 6.309], [9.872, 9.136, 11.217], [9.947, 2.641, 22.958], [2.114, 1.394, 15.924], [7.061, 4.427, 19.627], [0.442, 6.17, 19.193], [4.629, 10.129, 17.447], [3.549, 4.39, 23.385], [2.106, 7.889, 21.863], [4.697, 6.138, 22.951], [3.075, 4.388, 18.067], [9.57, 10.04, 16.558], [4.31, 2.686, 17.726], [9.945, 6.14, 22.967], [5.947, 6.139, 21.366], [5.989, 0.888, 23.332], [0.373, 2.589, 19.323], [1.794, 4.42, 19.698], [8.797, 7.892, 23.394], [9.507, 6.223, 17.71], [8.8, 0.897, 23.393], [4.645, 8.009, 19.207], [8.798, 4.389, 23.388], [4.696, 9.636, 22.957], [0.73, 9.606, 19.31], [0.696, 9.634, 21.382], [9.84, 0.76, 19.217], [8.245, 4.559, 17.782], [2.049, 9.623, 17.809], [0.74, 4.392, 23.331], [7.138, 7.863, 19.736], [1.698, 4.173, 16.332], [9.808, 4.249, 19.196], [3.224, 9.637, 21.569], [7.322, 9.622, 17.799], [1.806, 6.26, 17.797], [3.178, 7.766, 17.797], [8.476, 2.642, 21.569], [0.74, 0.89, 23.331], [7.362, 7.891, 21.86], [8.094, 4.357, 15.897], [3.549, 7.888, 23.384], [9.948, 9.64, 22.968], [5.628, 6.086, 19.262], [8.475, 9.643, 21.582], [3.221, 6.139, 21.568], [8.443, 0.882, 17.796], [0.703, 2.639, 21.376], [4.544, 4.336, 19.603], [4.582, 0.904, 19.578], [0.695, 6.143, 21.38], [3.228, 2.638, 21.575], [5.99, 4.395, 23.332], [5.762, 2.661, 19.229], [3.549, 0.887, 23.388], [5.789, 9.754, 19.219], [1.879, 0.864, 19.76], [0.241, 0.408, 14.178], [1.883, 3.773, 11.565], [7.363, 0.892, 21.865], [1.829, 7.879, 19.762], [8.474, 6.142, 21.578], [5.989, 7.885, 23.327], [8.235, 7.812, 18.073], [7.36, 4.392, 21.86], [3.188, 0.946, 18.072], [4.696, 2.639, 22.964], [7.149, 0.872, 19.667], [5.95, 2.645, 21.381], [6.983, 6.236, 17.741], [0.739, 7.891, 23.341], [5.95, 9.635, 21.374], [2.111, 4.388, 21.859], [2.112, 0.888, 21.861], [0.274, 3.48, 10.889], [8.534, 9.488, 14.168], [0.63, 10.144, 11.25], [2.195, 9.561, 10.635], [3.898, 7.973, 16.012], [7.38, 3.479, 14.547], [0.447, 3.005, 14.685], [5.149, 6.845, 10.909], [10.053, 2.349, 17.127], [9.844, 2.078, 13.521], [1.552, 4.587, 14.489], [2.143, 0.744, 14.2], [5.656, 3.098, 14.341], [6.211, 10.455, 15.324], [7.321, 2.567, 17.805], [4.279, 5.949, 17.739], [4.731, 9.515, 15.671], [3.185, 3.984, 14.149], [1.798, 2.537, 17.953], [0.371, 8.407, 14.868], [7.266, 0.192, 14.007]]}, "run_times": ["melt and quench of 2 cells with the learned potential PET-MAD, 64 runs (165 atoms): 2,608 to 5,691 s each on 4 vCPUs (AMD EPYC, Intel Xeon).", "r²SCAN relaxation, 128 runs (165 atoms): 103 to 816 s each on 16 vCPUs (AMD EPYC, Intel Xeon).", "HSE06 single point, 4 runs (165 atoms): 396 to 759 s each on 16 vCPUs (AMD EPYC)."]}